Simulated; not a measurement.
{"material": "Zr₅Si₃ on BeTe(001)", "family": "semiconductors under one contact", "design": {"semiconductor": "BeTe", "face": "(001)", "contact": "Zr5Si3"}, "name": "Zr₅Si₃ on BeTe(001)", "semiconductor": "BeTe", "semiconductor_face": "(001)", "contact": "Zr5Si3", "contact_structure": "Mn₅Si₃ type", "contact_space_group": "P6_3/mcm", "spin": "none, so any magnetic order is left out", "terminating_element": null, "segregated_element": null, "method": "Periodic cells of alternating semiconductor and contact, each with two interfaces and its own orientation of the contact, which takes the strain. The learned potential PET-MAD chose each cell's endings and arrangement. Our DFT code then relaxed all but the semiconductor's middle in r²SCAN (PAW, 480 eV). A barrier joins r²SCAN's Fermi level to the bulk's HSE06 band edges through the electrostatic potential in that middle, with spin–orbit coupling in the valence edge. It and the interface energy are means of the cell's two interfaces. The interface energy is against the bulk semiconductor and the strained contact, whose strain energy is the learned potential's, at the chemical potentials given, which are in the middle of any range that is left free, and against the pure element for any added atoms. That with no reservoir has each cell at the potentials that favour it least, of those that the two crystals allow. A relaxation has settled once its forces are under 0.12 eV/Å and the next step promises under 0.03 eV, or once they are under 0.35 eV/Å and two steps have gained under 0.03 eV.", "check_against_measurements": {"summary": "The calculated electron barriers were compared with 84 published values, for cleanly laid metals and a few silicides on 16 semiconductors, and their difference between two semiconductors under one contact was 0.42 eV off (root mean square), or 0.38 eV without two partly finished cases. Diamond, SiC, GaN and ZnO were then set aside, as their barriers had been 0.6 to 1.2 eV off in separate checks of changing the contact, and on the other eleven it was 0.30 eV off, against 0.58 eV for predicting none, with barriers that were 0.16 eV too low on average, and nearly 0.4 eV on ZnS, ZnTe and CdTe. The difference between two contacts on one III–V crystal was worse than predicting none, and so was that between two nitrides or other such compounds on Si or Ge. On Ge, counting a later comparison, six of the seven contacts that were calculated under 0.35 eV measure 0.49 to 0.60. The ordered alloys, InAs, GaSb, AlSb, AlP, BP, BAs, BeTe, CdSe, the polar faces of CdS, compound contacts on any of these but Si and Ge, hole barriers, interface energies and the effect of changing the face are unchecked.", "properties": {"electron barrier": {"bar": "missed, with an error in a change of 0.42 eV, against a bar of 0.40 and 1.50 for predicting no change, once two partly finished cases are counted", "least_change_taken_as_resolved": "0.45 eV"}}, "failed": {"a barrier's change between two contacts on one III–V crystal": "an error in a change of 0.22 eV, against a bar of 0.40 and 0.17 for predicting no change", "a barrier's change between two nitrides or other such compounds on Si or Ge": "an error in a change of 0.36 eV, against a bar of 0.40 and 0.26 for predicting no change"}}, "notes": ["with one cell, the barrier is that of the arrangement found, and another search could give a different one", "every interface is clean and at 0 K; the search lets the outer 3 to 4 Å of each crystal mix, which for a reactive metal can take up most or all of the contact, as that may be only 11 Å thick", "the search is short and can miss the lowest arrangement, and the barriers have no image lowering or band bending", "the k-mesh is shifted to leave out the zone's centre, so states at a band's very edge aren't sampled; a negative barrier means that the Fermi level lies in the band, and its size is rough", "VASP supplied the band edges' small steps from the k-mesh to the true extrema, and the spin–orbit shift"], "caution": "Some of these results are doubtful; see the notes after them.", "electron_barrier_eV": 1.43, "hole_barrier_eV": 0.98, "hse06_band_gap_eV": 2.41, "interface_energy_J_per_m2": 0.65, "interface_energy_with_no_reservoir_J_per_m2": 1.16, "values_are": "means over the cells", "cells_without_a_result": 0, "barrier_standard_error_eV": 0.21, "barrier_standard_error_is": "from the difference between a cell's two interfaces", "chemical_potentials_against_the_elements_eV": {"Be": -0.47, "Te": -0.47, "Zr": -0.7, "Si": -1.17}, "cells": [{"contact_face": "(10-10)", "contact_strains_percent": [6.2, 1.6], "area_angstrom2": 96.1, "formula": "Be48Si32Te54Zr58", "electron_barrier_eV": 1.43, "hole_barrier_eV": 0.98, "interface_energy_J_per_m2": 0.65, "rough_electron_barriers_at_the_semiconductors_upper_and_lower_faces_from_the_field_in_its_middle_eV": [1.22, 1.64], "k_mesh": [6, 2, 1], "largest_force_eV_per_angstrom": 0.072, "relaxation_settled": true, "thickest_mixed_layer_angstrom": 0.7, "contact_atoms": 90, "contact_atoms_over_3.6_angstrom_from_the_semiconductors": 70, "structure_from_the_learned_potential": {"lattice_angstrom": [[4.002, 4.002, 0.0], [-12.007, 12.007, 0.0], [3.685, -6.754, 43.792]], "species": ["Zr", "Zr", "Zr", "Zr", "Si", "Si", "Si", "Si", "Si", "Si", "Si", "Si", "Zr", "Zr", "Zr", "Zr", "Zr", "Zr", "Zr", "Zr", "Be", "Zr", "Te", "Te", "Te", "Te", "Te", "Te", "Be", "Be", "Be", "Be", "Be", "Te", "Te", "Te", "Te", "Te", "Te", "Be", "Be", "Be", "Be", "Be", "Be", "Te", "Te", "Te", "Te", "Te", "Te", "Be", "Be", "Be", "Be", "Be", "Be", "Te", "Te", "Te", "Te", "Te", "Te", "Be", "Be", "Be", "Be", "Be", "Be", "Te", "Te", "Te", "Te", "Te", "Te", "Be", "Be", "Be", "Be", "Be", "Be", "Te", "Te", "Te", "Te", "Te", "Te", "Be", "Be", "Be", "Be", "Be", "Be", "Te", "Te", "Te", "Te", "Te", "Te", "Be", "Be", "Be", "Be", "Be", "Be", "Te", "Te", "Te", "Te", "Te", "Te", "Be", "Be", "Be", "Be", "Be", "Be", "Te", "Te", "Te", "Te", "Te", "Te", "Zr", "Zr", "Zr", "Zr", "Zr", "Zr", "Zr", "Zr", "Zr", "Si", "Si", "Si", "Si", "Si", "Si", "Si", "Si", "Zr", "Zr", "Zr", "Zr", "Zr", "Zr", "Zr", "Zr", "Si", "Si", "Zr", "Zr", "Si", "Si", "Zr", "Zr", "Zr", "Zr", "Zr", "Zr", "Zr", "Zr", "Zr", "Zr", "Si", "Si", "Si", "Si", "Si", "Si", "Si", "Si", "Zr", "Zr", "Zr", "Zr", "Zr", "Zr", "Zr", "Zr", "Si", "Si", "Zr", "Zr", "Si", "Si", "Zr", "Zr", "Zr", "Zr", "Zr", "Zr"], "cartesian_positions_angstrom": [[-8.398, 9.903, -16.285], [-0.366, 5.91, -16.272], [-6.416, 11.903, -16.28], [-2.372, 3.91, -16.267], [0.386, 3.001, -15.884], [-1.201, 8.772, -15.875], [-7.289, 14.676, -15.872], [-5.519, 9.085, -15.875], [-4.137, 11.743, -14.557], [-2.465, 6.138, -14.406], [1.761, 5.699, -14.392], [-8.63, 11.986, -14.345], [2.49, 2.774, -14.048], [-3.356, 8.944, -14.004], [0.51, 0.766, -13.989], [-5.343, 6.935, -13.991], [-0.608, 4.175, -13.524], [-0.076, 7.743, -13.527], [-6.124, 13.546, -13.52], [-6.532, 10.228, -13.493], [-4.131, 11.768, -12.435], [-9.386, 12.207, -11.684], [-7.94, 14.723, -11.546], [0.234, 2.279, -11.427], [-4.206, 5.875, -11.414], [-0.072, 5.995, -11.251], [-4.167, 9.742, -11.244], [-8.099, 9.724, -11.085], [-1.997, 2.081, -9.965], [-2.136, 6.028, -9.958], [-2.045, 9.921, -9.836], [2.067, 2.241, -9.767], [-6.033, 9.918, -9.633], [-9.893, 12.139, -8.61], [-2.023, 4.038, -8.535], [-6.022, 12.023, -8.538], [-2.068, 7.945, -8.462], [2.067, 4.187, -8.465], [-6.052, 7.875, -8.397], [-11.904, 12.066, -7.12], [-7.942, 12.016, -7.107], [-0.006, 4.043, -7.086], [-0.023, 7.981, -7.085], [-4.109, 11.964, -7.053], [-4.04, 7.965, -7.013], [-8.021, 10.006, -5.67], [-7.983, 14.047, -5.696], [-4.002, 5.96, -5.648], [-4.016, 9.974, -5.634], [0.022, 2.035, -5.682], [-0.003, 6.006, -5.66], [-2.001, 10.006, -4.245], [-6.004, 10.006, -4.245], [2.001, 6.004, -4.245], [-2.001, 6.004, -4.245], [-6.004, 14.008, -4.245], [2.001, 2.001, -4.245], [-6.004, 8.005, -2.83], [-6.004, 12.007, -2.83], [-2.001, 4.002, -2.83], [-2.001, 8.005, -2.83], [-10.006, 12.007, -2.83], [2.001, 4.002, -2.83], [0.0, 8.005, -1.415], [-4.002, 8.005, -1.415], [4.002, 4.002, -1.415], [0.0, 4.002, -1.415], [-4.002, 12.007, -1.415], [-8.005, 12.007, -1.415], [-4.002, 6.004, 0.0], [-4.002, 10.006, 0.0], [0.0, 2.001, 0.0], [0.0, 6.004, 0.0], [-8.005, 10.006, 0.0], [-8.005, 14.008, 0.0], [2.001, 6.004, 1.415], [-2.001, 6.004, 1.415], [-6.004, 14.008, 1.415], [2.001, 2.001, 1.415], [-2.001, 10.006, 1.415], [-6.004, 10.006, 1.415], [-2.001, 4.002, 2.83], [-2.001, 8.005, 2.83], [-10.006, 12.007, 2.83], [2.001, 4.002, 2.83], [-6.004, 8.005, 2.83], [-6.004, 12.007, 2.83], [4.002, 4.002, 4.245], [0.0, 4.002, 4.245], [-4.002, 12.007, 4.245], [-8.005, 12.007, 4.245], [0.0, 8.005, 4.245], [-4.002, 8.005, 4.245], [0.011, 1.994, 5.656], [-0.041, 5.98, 5.668], [-7.958, 10.014, 5.649], [-7.999, 14.031, 5.646], [-4.058, 5.987, 5.692], [-3.97, 10.015, 5.698], [-9.974, 10.089, 6.995], [1.993, 5.93, 7.016], [-2.072, 5.958, 7.075], [2.015, 2.026, 7.066], [-5.962, 10.054, 7.084], [-2.016, 9.966, 7.207], [-5.993, 12.123, 8.404], [-2.07, 3.892, 8.435], [-9.917, 12.04, 8.469], [2.021, 3.998, 8.523], [-5.92, 8.083, 8.572], [-2.147, 7.887, 8.575], [-8.025, 8.287, 9.712], [-0.092, 7.6, 9.728], [-0.081, 3.876, 9.795], [-7.896, 12.137, 9.875], [-11.886, 11.98, 9.874], [-5.895, 8.338, 11.121], [0.078, 1.988, 11.209], [-3.857, 10.432, 11.218], [-7.722, 10.189, 11.337], [-7.746, 14.103, 11.4], [-0.578, 5.696, 11.402], [-4.256, 5.143, 11.572], [-3.009, 7.74, 11.639], [-5.956, 6.563, 13.437], [-5.518, 9.834, 13.469], [0.548, 3.864, 13.51], [-0.046, 0.31, 13.516], [-8.751, 11.09, 13.984], [-0.618, 7.228, 13.981], [-2.594, 5.225, 13.98], [-6.781, 13.148, 14.011], [-3.461, 8.011, 14.324], [-1.864, 2.345, 14.389], [-7.978, 8.312, 14.414], [-9.641, 13.877, 14.44], [-4.827, 5.374, 15.813], [-6.604, 10.964, 15.847], [-10.909, 11.29, 15.861], [-0.504, 5.017, 15.856], [2.271, 4.128, 16.239], [-5.713, 8.169, 16.224], [-3.715, 10.163, 16.221], [0.26, 2.134, 16.258], [-2.414, 6.938, 16.777], [-8.488, 12.868, 16.829], [-9.005, 9.404, 16.831], [-2.942, 3.44, 16.796], [-7.418, 7.853, 18.495], [-1.43, 1.851, 18.507], [-6.126, 10.55, 18.492], [-0.119, 4.559, 18.499], [-3.999, 8.46, 18.487], [1.982, 2.437, 18.511], [-5.296, 5.761, 18.478], [-11.331, 11.736, 18.507], [-8.47, 12.898, 20.193], [-2.463, 6.902, 20.176], [-8.97, 9.399, 20.192], [-2.972, 3.399, 20.186], [-3.712, 10.153, 20.761], [2.285, 4.147, 20.772], [-5.712, 8.151, 20.76], [0.283, 2.146, 20.771], [-6.54, 10.978, 21.136], [-0.547, 4.978, 21.132], [-10.894, 11.326, 21.145], [-4.891, 5.324, 21.125], [-9.546, 13.979, 22.632], [-3.543, 7.976, 22.621], [-7.884, 8.322, 22.625], [-1.89, 2.32, 22.626], [-6.713, 13.152, 22.996], [-0.718, 7.15, 22.988], [-8.713, 11.151, 22.996], [-2.72, 5.15, 22.989], [-5.462, 9.896, 23.574], [0.533, 3.9, 23.562], [0.034, 0.402, 23.585], [-5.971, 6.399, 23.571], [-10.404, 10.863, 25.263], [-4.429, 4.845, 25.252], [-9.106, 13.567, 25.274], [-3.138, 7.542, 25.265], [-7.0, 11.444, 25.262], [-1.009, 5.445, 25.252], [-8.315, 8.734, 25.267], [-2.304, 2.744, 25.265], [0.592, 3.881, 26.912], [-5.498, 9.855, 26.974], [0.069, 0.41, 26.97], [-6.011, 6.344, 26.978]]}, "structure_relaxed_in_r2scan": {"lattice_angstrom": [[4.002, 4.002, 0.0], [-12.007, 12.007, 0.0], [3.666, -6.794, 43.768]], "species": ["Zr", "Zr", "Zr", "Zr", "Si", "Si", "Si", "Si", "Si", "Si", "Si", "Si", "Zr", "Zr", "Zr", "Zr", "Zr", "Zr", "Zr", "Zr", "Be", "Zr", "Te", "Te", "Te", "Te", "Te", "Te", "Be", "Be", "Be", "Be", "Be", "Te", "Te", "Te", "Te", "Te", "Te", "Be", "Be", "Be", "Be", "Be", "Be", "Te", "Te", "Te", "Te", "Te", "Te", "Be", "Be", "Be", "Be", "Be", "Be", "Te", "Te", "Te", "Te", "Te", "Te", "Be", "Be", "Be", "Be", "Be", "Be", "Te", "Te", "Te", "Te", "Te", "Te", "Be", "Be", "Be", "Be", "Be", "Be", "Te", "Te", "Te", "Te", "Te", "Te", "Be", "Be", "Be", "Be", "Be", "Be", "Te", "Te", "Te", "Te", "Te", "Te", "Be", "Be", "Be", "Be", "Be", "Be", "Te", "Te", "Te", "Te", "Te", "Te", "Be", "Be", "Be", "Be", "Be", "Be", "Te", "Te", "Te", "Te", "Te", "Te", "Zr", "Zr", "Zr", "Zr", "Zr", "Zr", "Zr", "Zr", "Zr", "Si", "Si", "Si", "Si", "Si", "Si", "Si", "Si", "Zr", "Zr", "Zr", "Zr", "Zr", "Zr", "Zr", "Zr", "Si", "Si", "Zr", "Zr", "Si", "Si", "Zr", "Zr", "Zr", "Zr", "Zr", "Zr", "Zr", "Zr", "Zr", "Zr", "Si", "Si", "Si", "Si", "Si", "Si", "Si", "Si", "Zr", "Zr", "Zr", "Zr", "Zr", "Zr", "Zr", "Zr", "Si", "Si", "Zr", "Zr", "Si", "Si", "Zr", "Zr", "Zr", "Zr", "Zr", "Zr"], "cartesian_positions_angstrom": [[-8.389, 9.933, -16.277], [-0.347, 5.937, -16.252], [-6.408, 11.925, -16.305], [-2.358, 3.948, -16.233], [0.404, 3.04, -15.881], [-1.177, 8.802, -15.872], [-7.23, 14.691, -15.861], [-5.501, 9.114, -15.855], [-4.113, 11.778, -14.575], [-2.438, 6.219, -14.442], [1.783, 5.672, -14.456], [-8.637, 12.032, -14.376], [2.531, 2.783, -14.078], [-3.319, 8.972, -13.985], [0.524, 0.809, -13.99], [-5.31, 6.973, -13.955], [-0.552, 4.206, -13.524], [-0.102, 7.7, -13.533], [-6.121, 13.535, -13.491], [-6.558, 10.319, -13.505], [-4.197, 11.754, -12.44], [-9.33, 12.209, -11.737], [-7.948, 14.726, -11.52], [0.222, 2.276, -11.415], [-4.201, 5.847, -11.394], [-0.047, 6.0, -11.226], [-4.174, 9.727, -11.246], [-8.101, 9.724, -11.111], [-1.945, 2.057, -9.939], [-2.123, 6.0, -9.938], [-2.054, 9.881, -9.84], [2.097, 2.221, -9.788], [-6.056, 9.898, -9.65], [-9.898, 12.119, -8.593], [-2.018, 4.023, -8.512], [-6.03, 11.988, -8.516], [-2.078, 7.926, -8.446], [2.059, 4.151, -8.446], [-6.059, 7.856, -8.406], [-11.902, 12.06, -7.116], [-7.959, 12.009, -7.096], [0.001, 4.036, -7.076], [-0.023, 7.973, -7.081], [-4.107, 11.951, -7.055], [-4.05, 7.954, -7.015], [-8.024, 9.995, -5.664], [-7.979, 14.038, -5.683], [-4.009, 5.956, -5.642], [-4.017, 9.967, -5.63], [0.018, 2.029, -5.669], [-0.005, 6.005, -5.649], [-2.001, 10.006, -4.245], [-6.004, 10.006, -4.245], [2.001, 6.004, -4.245], [-2.001, 6.004, -4.245], [-6.004, 14.008, -4.245], [2.001, 2.001, -4.245], [-6.004, 8.005, -2.83], [-6.004, 12.007, -2.83], [-2.001, 4.002, -2.83], [-2.001, 8.005, -2.83], [-10.006, 12.007, -2.83], [2.001, 4.002, -2.83], [0.0, 8.005, -1.415], [-4.002, 8.005, -1.415], [4.002, 4.002, -1.415], [0.0, 4.002, -1.415], [-4.002, 12.007, -1.415], [-8.005, 12.007, -1.415], [-4.002, 6.004, 0.0], [-4.002, 10.006, 0.0], [0.0, 2.001, 0.0], [0.0, 6.004, 0.0], [-8.005, 10.006, 0.0], [-8.005, 14.008, 0.0], [2.001, 6.004, 1.415], [-2.001, 6.004, 1.415], [-6.004, 14.008, 1.415], [2.001, 2.001, 1.415], [-2.001, 10.006, 1.415], [-6.004, 10.006, 1.415], [-2.001, 4.002, 2.83], [-2.001, 8.005, 2.83], [-10.006, 12.007, 2.83], [2.001, 4.002, 2.83], [-6.004, 8.005, 2.83], [-6.004, 12.007, 2.83], [4.002, 4.002, 4.245], [0.0, 4.002, 4.245], [-4.002, 12.007, 4.245], [-8.005, 12.007, 4.245], [0.0, 8.005, 4.245], [-4.002, 8.005, 4.245], [0.005, 1.992, 5.649], [-0.033, 5.984, 5.657], [-7.963, 10.022, 5.648], [-8.0, 14.035, 5.64], [-4.05, 5.994, 5.685], [-3.976, 10.014, 5.694], [-9.977, 10.105, 6.999], [1.991, 5.936, 7.022], [-2.056, 5.971, 7.071], [2.012, 2.029, 7.055], [-5.97, 10.062, 7.091], [-2.013, 9.961, 7.196], [-6.006, 12.148, 8.4], [-2.054, 3.907, 8.422], [-9.919, 12.062, 8.472], [2.005, 3.989, 8.507], [-5.942, 8.086, 8.567], [-2.117, 7.893, 8.569], [-8.043, 8.305, 9.712], [-0.061, 7.638, 9.743], [-0.086, 3.892, 9.817], [-7.895, 12.171, 9.89], [-11.9, 12.006, 9.846], [-5.946, 8.311, 11.135], [-0.142, 1.967, 11.196], [-3.869, 10.451, 11.223], [-7.716, 10.213, 11.333], [-7.806, 14.157, 11.394], [-0.514, 5.721, 11.418], [-4.24, 5.175, 11.57], [-3.02, 7.771, 11.701], [-5.953, 6.548, 13.446], [-5.464, 9.775, 13.498], [0.506, 3.798, 13.527], [0.029, 0.372, 13.551], [-8.749, 11.081, 13.97], [-0.617, 7.24, 13.988], [-2.594, 5.246, 13.991], [-6.754, 13.127, 13.982], [-3.447, 7.985, 14.373], [-1.874, 2.388, 14.473], [-7.967, 8.285, 14.446], [-9.651, 13.791, 14.477], [-4.835, 5.401, 15.824], [-6.592, 10.953, 15.849], [-10.881, 11.287, 15.874], [-0.492, 4.998, 15.855], [2.284, 4.102, 16.202], [-5.712, 8.164, 16.26], [-3.708, 10.152, 16.25], [0.264, 2.125, 16.255], [-2.374, 6.896, 16.81], [-8.456, 12.833, 16.839], [-9.024, 9.407, 16.834], [-2.962, 3.461, 16.851], [-7.435, 7.85, 18.508], [-1.421, 1.825, 18.511], [-6.121, 10.536, 18.493], [-0.109, 4.546, 18.505], [-3.978, 8.435, 18.497], [1.989, 2.423, 18.514], [-5.287, 5.752, 18.493], [-11.325, 11.724, 18.508], [-8.44, 12.868, 20.203], [-2.436, 6.858, 20.196], [-8.999, 9.411, 20.2], [-2.976, 3.407, 20.2], [-3.706, 10.139, 20.745], [2.284, 4.136, 20.774], [-5.706, 8.136, 20.738], [0.289, 2.13, 20.766], [-6.528, 10.954, 21.15], [-0.532, 4.95, 21.155], [-10.904, 11.323, 21.159], [-4.893, 5.321, 21.146], [-9.526, 13.958, 22.603], [-3.533, 7.951, 22.592], [-7.896, 8.321, 22.593], [-1.894, 2.321, 22.606], [-6.705, 13.143, 22.992], [-0.715, 7.137, 22.993], [-8.711, 11.144, 22.998], [-2.718, 5.136, 23.006], [-5.448, 9.86, 23.559], [0.573, 3.862, 23.547], [0.023, 0.412, 23.561], [-5.99, 6.414, 23.549], [-10.408, 10.861, 25.253], [-4.446, 4.838, 25.233], [-9.092, 13.562, 25.254], [-3.135, 7.537, 25.245], [-7.004, 11.437, 25.252], [-0.989, 5.423, 25.238], [-8.318, 8.728, 25.243], [-2.29, 2.731, 25.258], [0.626, 3.85, 26.895], [-5.464, 9.82, 26.92], [0.048, 0.442, 26.943], [-6.037, 6.374, 26.932]]}}], "notes_on_the_results": {"notes": ["in cell 1 the two interfaces together are rich in the semiconductor's anions, as the search could choose among a face's endings and add atoms; a real contact with fewer to draw on could have another barrier", "the search could add or remove atoms at the chemical potentials given, as if from a reservoir, and the interface energy includes what that gained; had the two crystals been their only source, with pure elements left over, the same cells would give 1.16 J/m², or less if those elements reacted in turn"]}, "run_times": ["structure search with the learned potential PET-MAD (192 atoms): 868 s on 16 vCPUs (AMD EPYC).", "r²SCAN relaxation in our DFT code (192 atoms): 315 s on 16 vCPUs (AMD EPYC).", "r²SCAN single point in our DFT code (192 atoms): 869 s on 60 vCPUs (Intel Xeon)."]}